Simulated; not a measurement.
{"formula": "Ca2RhSi2", "space_group": "C2/m", "property": "optical response and colour of a metal", "method": {"name": "r²SCAN", "program": "dft", "known_error": "In our tests on 21 metals, its reflectance near 633 nm missed the measured one by 4 percentage points in the median, but by 19 to 28 in copper, TiN and AuAl₂, and in an earlier test by 38 in VN."}, "notes": ["The spectrum is that of independent particles, without local fields or spin–orbit coupling. The free electrons' damping isn't calculated, but taken as 0.1 eV. The transitions between bands are smeared by 0.1 eV, and their lifetimes, which would smooth peaks and dips, are left out.", "A reflectance is a flat surface's at normal incidence, and the colour is that of its mirror reflection in daylight. They and ε are means over polarisations. The film is free-standing and has that mean ε, and the sunlight is AM1.5G. The sphere is far smaller than the wavelength, and a value for a range is a mean over photon energy.", "The lowest plasmon is taken as the first energy at which ε₁ rises through zero with an ε₂ under 2, or under 5 if that zero is sharp. The strongest peak of energy loss can lie far higher. Over 8 eV ε₁ often grazes zero, so the plasmon can be many eV wide, and another zero could have counted. Its energy hasn't been tested against measurement."], "values": {"unscreened_plasma_energy_of_free_electrons_eV": 2.93, "least_unscreened_plasma_energy_over_polarisations_eV": 1.89, "polarisation_of_plasmon_and_onset": "in the direction in which the crystal conducts best", "lowest_plasmon_eV": 14.93, "interband_onset_eV": null, "reflectance_percent": {"450 nm": 43, "550 nm": 45, "633 nm": 45, "650 nm": 45}, "permittivity_at_633_nm": {"ε1": 3.8, "ε2": 15}, "interband_ε2": {"0.5 eV": 33, "0.75 eV": 25, "1 eV": 16, "1.25 eV": 13, "1.5 eV": 16, "2 eV": 15, "3 eV": 10, "5 eV": 6.1}, "colour_CIELAB": {"L*": 73, "a*": 0, "b*": 1, "C*": 1}, "sunlight_absorbed_by_an_opaque_piece_percent": 52, "daylight_through_a_10_nm_film_percent": 32, "width_of_hyperbolic_range_eV": 0.0, "absorption_of_a_small_sphere_in_water_um2_per_um3": {"400 to 700 nm": 18, "700 to 1350 nm": 7.2}, "mean_interband_ε2_from_800_to_2500_nm": 20}, "structure": {"cell": {"a": 10.837, "b": 4.269, "c": 10.256, "beta": 119.94}, "sites": [["Ca", "4i", 0.0072, 0, 0.1783], ["Ca", "4i", 0.187, 0, 0.6069], ["Rh", "4i", 0.273, 0, 0.1215], ["Si", "4i", 0.3464, 0, 0.9389], ["Si", "4i", 0.5001, 0, 0.6202]], "relaxed_in": "r²SCAN", "starting_structure": "a calculated one from the Open Quantum Materials Database"}, "ground_state": {"method": "r²SCAN", "program": "dft", "energy_above_hull_meV_per_atom": 49, "magnetic_order": "none"}, "notes_on_the_results": {"notes": ["The free electrons' plasma energy is 2.93 eV (4.0 along b, 2.4 perpendicular to the bc plane and 1.9 along c). The plasmon is given for light polarised in the direction in which the crystal conducts best. That polarisation's ε₁ first rises through zero at 1.23 eV, but with an ε₂ of 11 that is too damped to count as a plasmon. The lowest zero that is sharp, or has little loss, is the plasmon at 14.93 eV.", "Up to 8 eV, the mean ε₂ of the transitions between bands has local peaks of 34 at 0.6 eV and 16 at 1.6 eV. For light polarised in the direction in which the crystal conducts best, the ε₂ of the transitions between bands is already over 1 at 0.3 eV, the lowest energy that is looked at, so no onset is given. A clear window, in which it stays under 1 just above the plasmon, is looked for only where the plasmon lies under 5 eV.", "At 633 nm, depending on the polarisation, the reflectance runs from 39 to 49%, a contrast of 9 points by the unrounded values.", "The absorption of a small sphere of it in water has no strong, clear peak between 0.5 and 5 eV, but rises to 64 μm² per μm³ by 5 eV. The sphere's plasmon needs ε₁ near −3.5 and a small ε₂.", "From 2.48 eV to 5.41 eV, ε₁ is negative for one polarisation and positive for another, and that is the widest of several such stretches. But to count as hyperbolic it has to be larger in size than ε₂ in both, and no such range is 0.05 eV wide. Within that stretch it comes nearest at 3.07 eV, where ε is −3.0 + 9.4i at 44° from c and 2.9 + 9.0i at 14° from a."]}, "run_times": {"this_property": ["r²SCAN single point with independent-particle optics (10 atoms, 300 k-points, 135 bands, k·p interpolation between the k-points): 37 s on 16 vCPUs (Intel Xeon)."]}}